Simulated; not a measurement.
{"property": "capture of carriers at a defect's level", "host": "monoclinic ZrO₂", "formula": "ZrO2", "space_group": "P2_1/c", "defect": "Tc on a site of Zr", "symbol": "Tc_Zr", "level": "(+3/+2)", "series": ["Capture at the levels of Tc_Zr in monoclinic ZrO₂", "Capture at the (+3/+2) level of Tc_Zr in monoclinic ZrO₂, alone and with a neighbouring defect", "Capture at the (+3/+2) level of defects on a site of Zr in monoclinic ZrO₂", "Capture at the (+3/+2) level of Tc on a cation's site, in several hosts"], "method": "Every value is calculated by DFT, and not measured, in our plane-wave PAW DFT code. Each is under its method's name: the screened hybrid HSE06; DD-r²SCAN, which is r²SCAN with a share of 1/ε∞ = 0.206 of unscreened exact exchange; the middle-range hybrid HISS; or plain r²SCAN, whose gap is too narrow. The cell has 144 sites, on r²SCAN's lattice, with one mean-value k-point and smooth cutoffs centred on 510 eV (HSE06 and HISS) and 540 eV (DD-r²SCAN and r²SCAN). Each charge's start came from a search of many sites, shapes and spins in r²SCAN and HSE06. HSE06 relaxed those starts. To find two states that a downhill path joins, one charge's structure is then given the other charge and relaxed. Each method relaxed both states at those spins, and followed each along the line through the minima, with closed shells kept unpolarised. Lower electronic states were searched for at both minima's structures, and not at the other points. The points take a looser SCF tolerance than the default, which moved a test's energy by under 0.2 meV. Where the carrier leaves its orbital on the defect, the difference of the two curves is extended as a straight line. Levels have Kumagai and Oba's correction (Phys. Rev. B 89, 195205), and count from that method's own band edges. The ions beyond the cell are added, as a second vibration that a point charge displaces, to the relaxation energies, Huang–Rhys factors, light, barriers and cross-sections. Cross-sections follow Alkauskas, Yan and Van de Walle (Phys. Rev. B 90, 075202), on each method's anharmonic curves. All take HSE06's electron–phonon coupling with the bands within 26 meV of the edge, uncorrected for the cell's charge, and a point charge's Sommerfeld factor at HSE06's harmonic mean mass. That analysis is by our own code. There is no spin–orbit coupling, dispersion term, vibrational entropy or narrowing of the gap by vibrations.", "lab_check": {"result": "This kind missed most of the marks that were set before it was compared with measurements. Only its levels passed. The figures are HSE06's, mostly for Si, Ge and GaN, and no gate oxide or silicon nitride was checked.", "levels": "Passed in HSE06 and DD-r²SCAN, and missed in the other two. 55 of 57 were found, and missed by 0.13 eV on average (10% of the gap), and by up to 0.67. DD-r²SCAN's missed by 0.13, HISS's by 0.18 and r²SCAN's by 0.28. Differences within a host missed by 0.14 eV, which is 90% of their mean size, though those over 0.2 eV had the right sign in 93% of pairs. The only three in oxides (Ga₂O₃ and ZnO) were all about 0.4 eV too shallow (34 to 71% of their depth). HSE06's gaps of GaN and AlN are 8% too narrow, and the other hybrids' 5 to 16% too wide. Oxides' gaps may be further off.", "relaxation_energies": "Missed. 20 were too large by 0.17 eV on average (53% of the measured mean), as an offset and not a factor, and the other hybrids' were larger still. In GaN about 0.07 eV of that comes from how the measured ones are defined. Changes within a host were good to 28%, and those over 0.1 eV had the right sign in 96% of pairs. Ten phonon energies were 37% too low, largely as they leave out the ions beyond the cell.", "light": "Missed. All 16 energies were too low, by 0.45 eV on average (17%; DD-r²SCAN's missed by 12% and HISS's by 11%) and by up to 1.3 in ZnO, though changes over 0.2 eV within a host all had the right sign. Ten widths in GaN were within 11% on average, but their order was unreliable.", "cross_sections": "Missed badly. 30 of 44 got a value. The 16 that release under three times their relaxation energy were off by a median factor of 10, and by up to 10⁵. The other 14 were off by a median factor of about 6,000, and by up to 10¹⁰ or more, nearly all too low, as were all 7 at attractive centres.", "barriers": "Missed. The cross-sections' own had a value for only 11, which missed by 0.02 eV on average, or as much as their size. Of the 16 classical barriers on the curves, 8 were under 0.1 eV, and the rest were 0.12 to 2.3 eV. So a high barrier or a small cross-section here doesn't show that the real capture is slow."}, "known_error": "A random sample, of 69 levels of 25 defects, was repeated in HSE06 in a cell about twice as large, at one k-point. In gaps over 2 eV the levels moved by 0.3% of the gap on average, the relaxation energies by 1.5% of their mean and the barriers by 5% of theirs. In narrower gaps those were 1.3%, 7% and 27%, the last mostly in a few cases. Cross-sections typically moved under twofold, but at worst by over 10⁵ (in Ge). By the later, fuller set of those repeats, about one in nine distances between the minima, and one in seven Huang–Rhys factors, moved by 10% or more. Searching 26 crossings in all coordinates changed their barriers by about 20% of their mean, and lowered 5 by over 0.1 eV. In a small cell, VASP's HSE06 repeated 172 sums of the two relaxation energies to 0.3% of their mean in the wider gaps, and to 0.5% in the narrower. In one more it ended in another electronic state, and was 55% higher. A barrier that rests on an extended curve is rough. Searching 47 defects again, with three times the random moves, found a state that was over 0.1 eV lower at 5 of their 154 stable charges (3%), all in oxides.", "definitions": "Q is the mass-weighted distance along the straight line from the higher charge's minimum (x = 0) to the lower's (x = 1). A charge's relaxation energy is its energy at the other's structure above its own minimum. Its phonon energy is from the cell's curvature along Q about that minimum, and its Huang–Rhys factor counts the phonons in its relaxation. A barrier on the curves is the least classical energy at which the two states meet, with the carrier at its band's edge. Tunnelling or a crossing off the line can make a real activation energy far lower, and a repulsive centre's field adds to it. Marcus's is (released − λ)²/4λ, for the mean relaxation energy λ, where the two are within twofold. A capture is inverted if it releases more than the final charge's relaxation energy. Light's energies are vertical ones, between the level and that band's edge. They're given where they lie in the gap and both charges keep the carrier on the defect, and don't show that it glows. A width is at half height, for a Gaussian. It takes one vibration along the line for all those in the cell, and so is narrower than they would give wherever soft and stiff ones both take part. A cross-section is for direct capture by many phonons alone, into one final structure, and is the coefficient over √(3kT/m), with the density-of-states mass. It leaves out capture through excited or hydrogen-like states, other vibrations, Auger capture and light, so a real one can be far larger. The carrier is taken to be in its band, though many oxides trap holes by themselves. A host's atom between the sites, with an empty site beside it, has sometimes just swung aside by about 1 Å, with its bonds whole. A small v is a vacancy.", "notes_with_values_in_HSE06_unless_they_name_another_method": ["In this host HSE06 traps a hole with no defect, about 0.18 eV from its band's edge. So a defect binds one only by as much as its level is deeper than that.", "Some of these results are doubtful; see the notes after them."], "band_gap_eV": {"HSE06": 5.29, "DD-r²SCAN": 6.01, "HISS": 6.14, "r²SCAN": 4.15}, "level_above_valence_band_eV": {"HSE06": 0.66, "DD-r²SCAN": 0.87, "HISS": 0.75, "r²SCAN": 0.24}, "distance_between_the_minima_u½Å": {"HSE06": 1.98, "DD-r²SCAN": 1.93, "HISS": 2.05, "r²SCAN": 1.63}, "longest_move_of_an_atom_Å": {"HSE06": 0.17, "DD-r²SCAN": 0.16, "HISS": 0.18, "r²SCAN": 0.13}, "part_of_each_relaxation_energy_from_ions_beyond_the_cell_eV": 0.27, "states": [{"charge": 3, "net_spin_μB": 0, "structure_in_HSE06": "One Tc lies on a 7-fold site of Zr, with 7 O at 1.76 to 2.36 Å.", "relaxation_energy_eV": {"HSE06": 0.84, "DD-r²SCAN": 0.85, "HISS": 0.95, "r²SCAN": 0.66}, "phonon_energy_meV": {"HSE06": 37, "DD-r²SCAN": 38, "HISS": 39, "r²SCAN": 38}, "Huang_Rhys_factor": {"HSE06": 18.0, "DD-r²SCAN": 18.0, "HISS": 20.0, "r²SCAN": 14.0}}, {"charge": 2, "net_spin_μB": 1, "structure_in_HSE06": "One Tc lies on a 7-fold site of Zr, with 7 O at 1.81 to 2.33 Å.", "relaxation_energy_eV": {"HSE06": 0.94, "DD-r²SCAN": 0.95, "HISS": 1.04, "r²SCAN": 0.76}, "phonon_energy_meV": {"HSE06": 37, "DD-r²SCAN": 38, "HISS": 38, "r²SCAN": 39}, "Huang_Rhys_factor": {"HSE06": 21.0, "DD-r²SCAN": 21.0, "HISS": 23.0, "r²SCAN": 16.0}}], "electron_capture": {"reaction": "Tc_Zr(+3) + e⁻ → Tc_Zr(+2)", "centre": "attractive", "energy_released_eV": {"HSE06": 4.63, "DD-r²SCAN": 5.14, "HISS": 5.39, "r²SCAN": 3.91}, "barrier_rests_on_an_extended_curve_in": "HSE06, DD-r²SCAN, HISS and r²SCAN", "barrier_on_the_curves_eV": {"HSE06": "over 2.5", "DD-r²SCAN": "over 2.5", "HISS": "over 2.5", "r²SCAN": "over 2.5"}, "Marcus's_barrier_eV": {"HSE06": "over 2.5", "DD-r²SCAN": "over 2.5", "HISS": "over 2.5", "r²SCAN": "over 2.5"}, "emitted_light_eV": {"HSE06": 3.69, "DD-r²SCAN": 4.19, "HISS": 4.34, "r²SCAN": 3.15}, "its_width_at_0_K_eV": {"HSE06": 0.53, "DD-r²SCAN": 0.54, "HISS": 0.56, "r²SCAN": 0.5}, "absorbed_light_that_frees_the_carrier_eV": {"DD-r²SCAN": 5.99}, "doubts_on_the_cross_section": "In HSE06 the capture releases over three times its relaxation energy, where one vibration gives far too little, and other routes usually take over. An attractive centre often captures much faster through its hydrogen-like states.", "direct_multiphonon_cross_section_at_300_K_cm²": {"HSE06": "under 1e-24", "DD-r²SCAN": "under 1e-24", "HISS": "under 1e-24", "r²SCAN": "under 1e-24"}, "in_HSE06": {"coupling_eV_per_u½Å": 0.017, "coupling_taken_at": "Tc_Zr(+2)", "Sommerfeld_factor_at_300_K": 29.0}}, "hole_capture": {"reaction": "Tc_Zr(+2) + h⁺ → Tc_Zr(+3)", "centre": "repulsive", "energy_released_eV": {"HSE06": 0.66, "DD-r²SCAN": 0.87, "HISS": 0.75, "r²SCAN": 0.24}, "barrier_on_the_curves_eV": {"HSE06": 0.01, "DD-r²SCAN": 0.0, "HISS": 0.01, "r²SCAN": 0.07}, "Marcus's_barrier_eV": {"HSE06": 0.01, "DD-r²SCAN": 0.0, "HISS": 0.02, "r²SCAN": 0.08}, "absorbed_light_that_frees_the_carrier_eV": {"HSE06": 1.6, "DD-r²SCAN": 1.82, "HISS": 1.79, "r²SCAN": 1.01}, "doubts_on_the_cross_section": "The coupling along the line is very weak, as it is where symmetry forbids it, so other vibrations, or a band just past the edge, may carry the capture. A point charge overstates the repulsion of so heavy or weakly screened a carrier.", "direct_multiphonon_cross_section_at_300_K_cm²": {"HSE06": 9.5e-22, "DD-r²SCAN": 1.4e-21, "HISS": 9.2e-22, "r²SCAN": 6.8e-23}, "its_range_among_the_hybrids_in_decades": 0.2, "in_HSE06": {"coupling_eV_per_u½Å": 0.0017, "coupling_taken_at": "Tc_Zr(+3)", "Sommerfeld_factor_at_300_K": 2.9e-05, "coefficient_at_300_K_cm³_per_s": 6.1e-15, "cross_section_cm²": {"150 K": 4.4e-23, "450 K": 3.7e-21}, "its_activation_energy_near_300_K_eV": 0.1}}, "agreement_between_methods": {"the_level_lies": {"in the gap's lower half": "HSE06, DD-r²SCAN, HISS and r²SCAN"}, "the_lower_barrier_on_the_curves_is": {"the hole's": "HSE06, DD-r²SCAN, HISS and r²SCAN"}, "the_electron's_capture_is": {"inverted": "HSE06, DD-r²SCAN, HISS and r²SCAN"}, "the_hole's_capture_is": {"not inverted": "HSE06, HISS and r²SCAN", "inverted": "DD-r²SCAN"}, "range_of_λ_among_the_hybrids_as_percent_of_its_mean": 12}, "atoms_in_HSE06": {"orbital_that_takes_the_carrier": "By Löwdin's projections at x = 0.5 and one k-point, which can make like atoms differ, it has 54% on Tc1 (mostly d), 10% on O2 (mostly p), 8% on O3 (mostly p), 7% on O1 (mostly p) and 5% on O4 (mostly p), and 1% on the half of the atoms that is furthest from the defect.", "bonds_and_near_distances_that_change_most_Å_from_+3_to_+2": ["Zr4–O3 2.648 → 2.440", "O3–Tc1 1.836 → 1.995", "Zr3–O2 2.404 → 2.264", "O4–Zr1 2.472 → 2.353", "O4–Tc1 1.882 → 1.969", "Zr2–O1 2.362 → 2.276"], "columns": "atom | place at x = 0, in Å from the defect's middle | move to x = 1, in Å | moments at x = 0 and 1, in μB | Bader charges likewise", "nearest_atoms": ["Tc1 | 0.00 0.00 0.00 | -0.01 0.01 -0.01 | 0.00 0.79 | 2.77 2.60", "O1 | -1.05 1.27 0.62 | -0.02 0.04 0.04 | 0.00 0.03 | -0.97 -1.04", "O2 | -1.42 -1.06 -0.29 | -0.03 -0.07 0.03 | 0.00 0.06 | -0.99 -1.09", "O3 | 0.65 -1.29 1.13 | -0.03 -0.13 0.11 | 0.00 0.04 | -1.07 -1.21", "O4 | 1.44 0.90 -0.80 | 0.03 0.06 -0.08 | 0.00 0.02 | -1.12 -1.21", "O5 | -0.63 0.53 -1.82 | -0.04 0.03 0.04 | 0.00 0.01 | -1.17 -1.18", "O6 | 1.10 1.01 1.65 | 0.00 -0.06 -0.07 | 0.00 -0.01 | -1.27 -1.26", "O7 | 1.13 -1.62 -1.28 | -0.01 0.02 0.02 | 0.00 0.01 | -1.31 -1.33", "Zr1 | 0.45 2.15 -2.69 | 0.01 -0.02 0.03 | 0.00 0.01 | 2.75 2.75", "Zr2 | -0.38 2.15 2.70 | -0.01 -0.02 -0.04 | 0.00 0.01 | 2.73 2.73", "Zr3 | -2.94 -2.76 0.48 | 0.05 0.03 -0.02 | 0.00 0.00 | 2.74 2.75", "Zr4 | -0.46 -3.17 2.64 | 0.03 0.03 -0.02 | 0.00 0.00 | 2.71 2.73"]}, "curves_in_HSE06": {"columns": "x | Q in u½Å | the cell's energy in eV above its own minimum, of Tc_Zr(+3) | of Tc_Zr(+2). Brackets mark a point that the curve leaves out, as one charge's electrons are changing their state there or before it, and a dash one that wasn't obtained.", "points": ["-1.73 | -3.44 | 2.637 | (5.861)", "-1.33 | -2.63 | 1.432 | 4.085", "-0.91 | -1.81 | 0.629 | 2.639", "-0.48 | -0.94 | 0.159 | 1.506", "0.00 | 0.00 | 0.000 | 0.666", "0.25 | 0.50 | 0.039 | 0.369", "0.50 | 0.99 | 0.151 | 0.162", "0.75 | 1.49 | 0.330 | 0.040", "1.00 | 1.98 | 0.570 | 0.000", "1.47 | 2.91 | 1.168 | 0.138", "1.97 | 3.91 | 2.012 | 0.603", "2.47 | 4.90 | (2.990) | 1.412", "2.98 | 5.91 | – | 2.619"]}, "host_crystal": {"primitive_cell_Å": ["5.1534 0.0000 -0.0098", "0.0000 5.2249 0.0000", "-0.8617 0.0000 5.2606"], "supercell_matrix": [[-1, -2, -1], [1, -2, 1], [-2, 1, 1]], "nearest_image_Å": 12.5, "means_over_directions_in_r²SCAN": {"optical_permittivity": 4.86, "static_permittivity": 20.1, "mean_longitudinal_optical_phonon_meV": 87}, "masses_of_one_band_and_valley_in_HSE06": {"electron": {"density_of_states": 3.1, "harmonic_mean": 1.4}, "hole": {"density_of_states": 3.3, "harmonic_mean": 2.6}}}, "notes_on_the_results": {"notes_with_values_in_HSE06_unless_they_name_another_method": ["With no defect, this host traps two holes in HSE06 as an O–O bond, and this level is little deeper than that, if at all. "]}, "run_times": ["HSE06 relaxation and search for lower electronic states in our DFT code, 3 runs (144 atoms): 25 to 29 s each on one H100.", "HSE06 in our DFT code: both charges' relaxations, the points of both curves, and the searches for lower electronic states (144 atoms): 200 s on one H100.", "HSE06 relaxation of the perfect supercell, and band edges in the primitive cell, in our DFT code (144 atoms): 16 s on one H200.", "HSE06 electron–phonon couplings with the band edges in our DFT code (144 atoms): 132 s on one H100.", "DD-r²SCAN in our DFT code: both charges' relaxations, the points of both curves, and the searches for lower electronic states (144 atoms): 343 s on one H100.", "DD-r²SCAN relaxation of the perfect supercell, and band edges in the primitive cell, in our DFT code (144 atoms): 24 s on one H200.", "HISS in our DFT code: both charges' relaxations, the points of both curves, and the searches for lower electronic states (144 atoms): 261 s on one H100.", "HISS relaxation of the perfect supercell, and band edges in the primitive cell, in our DFT code (144 atoms): 33 s on one H200.", "r²SCAN in our DFT code: both charges' relaxations, the points of both curves, and the searches for lower electronic states (144 atoms): 997 s on 32 vCPUs (AMD EPYC 9755).", "r²SCAN relaxation of the perfect supercell, and band edges in the primitive cell, in our DFT code (144 atoms): 12 s on 32 vCPUs (AMD EPYC)."]}